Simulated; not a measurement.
{"formula": "Sr2NiCuGe4", "space_group": "Amm2", "property": "orbital make-up of the electronic states", "method": {"name": "r²SCAN, with Löwdin's projections of the states", "program": "our DFT code", "known_error": "In our tests on 61 crystals, our DFT code and VASP agreed within 0.05 eV on a centre and 1 point on a share nine times in ten, but another choice of orbitals often changes a share by 10 to 60% of itself, and typically moves a centre by 0.1 eV, or by 0.3 for an early metal's d and 0.7 for a metal's p."}, "notes": ["Our DFT code projects the states on free atoms' orbitals, made orthogonal by Löwdin's method, and our own script averages over energy, so counts and shares are approximate.", "A shell's centre is the mean energy of the middle 80% of its filled states, over all its element's atoms, and its marks are the means around their 10% and 90% points. Its count includes its share of the bonds, so a formally empty shell has one too.", "Energies are from the Fermi level, and states are counted down to −12 eV, or −17 for Ge 4s and Ge 4p. A shell may have gaps between its marks, so its centre is a mean and needn't be a level. Weight in a distant band can pull a mark far out, and the centre too.", "Densities of states are of both spins, and are converged to about 5%, except beside narrow peaks and in dips. Those at the Fermi level are averaged over about 0.1 eV, so beside a steep edge they take in its tail.", "The rest of the states lies in shells that aren't named, such as most elements' outer s, or in no orbital, as between the atoms. Most metals' empty p shells aren't projected on, so their neighbours' counts and shares take in part of that weight.", "The empty d shell of Sr is projected on for the shares, and not for the counts.", "The d shell of Sr is wide enough to take in part of the neighbours' states, so its weight at the Fermi level can be too high."], "values": {"filled_shells": {"Ni 3d": {"electrons_per_atom": 8.9, "centre_eV": -1.94, "lower_mark_eV": -3.1, "upper_mark_eV": -0.9}, "Cu 3d": {"electrons_per_atom": 9.7, "centre_eV": -3.38, "lower_mark_eV": -4.1, "upper_mark_eV": -2.4}, "Ge 4s": {"electrons_per_atom": 1.6, "centre_eV": -8.5, "lower_mark_eV": -10.6, "upper_mark_eV": -3.6}, "Ge 4p": {"electrons_per_atom": 3.2, "centre_eV": -2.73, "lower_mark_eV": -6.5, "upper_mark_eV": -0.6}}, "states_at_the_fermi_level_per_eV_per_atom": 0.39, "mean_states_per_eV_per_atom_in_ranges_from_the_fermi_level": {"−1.5 to 0 eV": 0.62, "−0.3 to 0 eV": 0.45, "0 to 0.3 eV": 0.34, "0 to 1.5 eV": 0.3}, "shares_at_the_fermi_level_percent": {"Ge 4p": 47, "Sr 4d": 20, "Ni 3d": 17, "Ge 4s": 6, "Cu 3d": 5, "the rest": 5}, "states_at_the_fermi_level_per_eV_per_atom_of_its_element": {"Sr 4d": 0.31, "Ni 3d": 0.53, "Cu 3d": 0.17, "Ge 4s": 0.045, "Ge 4p": 0.37}}, "structure": {"cell": {"a": 4.166, "b": 4.44, "c": 17.479}, "sites": [["Sr", "2a", 0, 0, 0], ["Sr", "2b", 0.5, 0, 0.2157], ["Ni", "2a", 0, 0, 0.7903], ["Cu", "2b", 0.5, 0, 0.432], ["Ge", "2a", 0, 0, 0.3566], ["Ge", "2a", 0, 0, 0.6538], ["Ge", "2b", 0.5, 0, 0.5707], ["Ge", "2b", 0.5, 0, 0.856]], "relaxed_in": "r²SCAN", "starting_structure": "a calculated one from the Open Quantum Materials Database"}, "ground_state": {"method": "r²SCAN", "program": "our DFT code", "energy_above_hull_meV_per_atom": 27, "magnetic_order": "none"}, "notes_on_the_results": {"notes": ["Within 1.5 eV of the Fermi level the density of states, per eV and atom and averaged over about 0.1 eV, is highest (0.95) at −1.45 eV. Within 1.5 eV of the Fermi level it is lowest (0.22) at +1.05 eV."]}, "run_times": {"this_property": ["Our DFT code, r²SCAN single point with density of states, 2 runs (8 atoms, 576 k-points, 3,600-point k-mesh for the density of states): 57 to 73 s each on 16 vCPUs (AMD EPYC).", "Of these, the runs added for the analysis of the shells (methods run: r²SCAN) used 15 vCPU-minutes.", "Of these, the runs added for the analysis of the Fermi level (methods run: r²SCAN) used 19 vCPU-minutes.", "A calculation may also rest on runs that weren't added for it."]}}